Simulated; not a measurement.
{"property": "hyperfine couplings of a paramagnetic defect, as ESR and ENDOR would see them", "host": "hexagonal La₂O₃", "formula": "La2O3", "defect": "a vacancy of O next to an interstitial H", "symbol": "v_O–H_i", "charge": -2, "spin_S": "3/2", "lies_on": "site 2 of O's 2 kinds (4 La at a mean 2.39 Å in the crystal)", "method": "Every coupling is calculated by DFT, and not measured, in the plane-wave PAW program VASP 6.6.1 (a patched build), with the tensors as in Szász, Hornos, Marsman and Gali (Phys. Rev. B 88, 075202). Each is under its method's name: the screened hybrid HSE06; DD-PBE0, an unscreened hybrid with a share of 1/ε∞ = 0.225 of exact exchange (with ε∞ from r²SCAN in our DFT code); the meta-GGA r²SCAN; or the GGA PBEsol. With less exact exchange a trapped carrier tends to spread further. The cell has 120 sites, on r²SCAN's lattice from our DFT code, with the Γ point alone, a cutoff of 400 eV and the PAW files H, La_GW and O. The starting structure and the spin came from an earlier search over sites, shapes and spins, in r²SCAN and HSE06 in our DFT code. HSE06 relaxed it at that spin, aiming at forces under 0.05 eV/Å. Each method was then made self-consistent at that one structure and spin, from HSE06's orbitals. The contact term includes VASP's perturbative term for the core's polarisation at O, which VASP finds with a GGA's potential in every method. It leaves out the frozen core's polarisation at La. No quadrupole coupling is given for La, as the field gradient there depends too much on the PAW file or on spin–orbit coupling. No zero-field splitting is given, since this method can't give one for spins on heavier atoms or on separate anions. The calculation is scalar-relativistic, with no spin–orbit coupling, and so has no g shift and no orbital term. It has no vibrations either. Nuclear spins, moments and abundances are from EasySpin's table, after Stone (IAEA INDC(NDS)-0658 and 0650).", "lab_check": "Couplings of a host's own d metal, or of a guest like it, with spin in its d shell are hardly checked, and may be as poor as those of other transition metals. For transition-metal guests' own nuclei, the method missed its check against 28 measured couplings: HSE06's median error in a coupling's size was 39%, with 8 within 30%. DD-PBE0's was 39%, r²SCAN's 51% and PBEsol's 48%. Even the 16 d³ and d⁵ ions of V to Fe, which have little orbital moment, were all too small in size in HSE06, by 30 to 57%. The 5 d⁷ and d⁸ ions of Co, Ni and Cu, whose orbital term is left out, were all too large, by 15 to 216%. For nuclei other than transition-metal guests' own, the method passed its check against 73 measured couplings of 45 centres: HSE06's median error in a coupling's size was 7%, with 65 within 30%. DD-PBE0's was 7%, r²SCAN's 10% and PBEsol's 19%. HSE06's median error in 16 measured quadrupole couplings' sizes was 8%, and 58 of 71 centres had the point group of their source's model. Signs weren't checked, and many of the measured values were read from abstracts or from others' tables. Another 8 measured centres have no finished calculation.", "known_error": "In tests in HSE06 on a few centres, the largest coupling of the atom with the most spin changed by up to 7% in a cell twice as large (5 centres, in SiC, AlN, Si₃N₄ and HfO₂), by up to 3% with a higher cutoff and finer grids (9 centres), and by under 1% when relaxed further (10). In the first two of those tests, weaker couplings changed by up to 11% and 6%. All of those were at the Γ point. For five more centres in smaller cells of InGaZnO₄, In₂O₃ and ZnO, three of them at a mean-value point, the higher cutoff and finer grids changed none by over 4%. In narrower gaps the spin reaches further, and the errors are larger: for Se⁺ in Si, in PBEsol, 512 sites on a mesh changed the nearest Si's coupling by about 20%, and a weaker one by over a factor of two. Each PAW file was tested on a few small radicals or free ions, against all-electron X2C in PySCF in the same functional, with the coupling's operator by our own code. Each isotope below has VASP's error in a for the worst test with s-like spin, and for the worst with pure p or d spin, whose a comes from polarisation alone, where there was such a test. Those errors are percentages of the all-electron HSE06 value, and a positive one lies on the side away from zero. With p or d spin, much of r²SCAN's and PBEsol's difference from HSE06 in a is this error in the core's treatment, so b and the atoms' spins compare the functionals more fairly. The field gradients weren't tested in that way. Quadrupole couplings of B, Zn, Ga, Ge and In may be somewhat off. Searching 61 defects again, with three times the random moves, found a lower state at 7 of their 183 stable charges (4%).", "definitions": "Couplings are for H = S·A·I, with the state's whole spin S, and include the sign of the isotope's magnetic moment. The isotropic part a is the contact term. The axial part b is half of the dipolar principal value of largest size, so an axial tensor has a + 2b along its axis and a − b across it. At g = 2, 28.0 MHz splits a line by 1 mT. Vzz is the electric field gradient's principal value of largest size, and η is |Vxx − Vyy|/|Vzz|. In the methods other than HSE06, b and Vzz are from the principal values whose axes lie nearest to HSE06's. An atom's spin is the net spin, in electrons, of all the space that is nearer to it than to any other atom, so a vacancy's is shared among its neighbours. The parts by angular momentum are those within its PAW sphere, which misses much of a diffuse orbital and can take in some of a neighbour's. Places are in Å from the defect's middle. They and the axes are in the Cartesian frame of the primitive cell below. A small v is a vacancy.", "notes": ["Another state, with S = 1/2, was relaxed too, and in HSE06 lies 0.01 eV above this one, which is too close to tell which is the ground state.", "Spin lies in the d shell of La. Except in high-spin d⁵ and octahedral d³, the missing orbital term can change its couplings by up to a factor of three, or even their sign."], "structure_in_HSE06": {"in_words": "One H lies between the sites, with 4 La at 2.33 to 2.44 Å and 3 O at 2.70 Å. A 4-fold site of O is empty, 1.20 Å from the H.", "atoms_as_element_x_y_z_spin": ["H 0.00 0.00 0.60 0.32", "La 0.00 2.25 0.00 0.32", "La -1.95 -1.13 0.00 0.32", "La 1.95 -1.13 0.00 0.32", "La 0.00 0.00 -3.03 0.44", "La 0.00 0.01 3.04 0.02", "O 2.15 1.25 1.65 0.02", "O -2.15 1.25 1.65 0.02", "O 0.00 -2.49 1.65 0.02", "O 0.00 2.34 -2.45 0.14", "O 2.03 -1.17 -2.46 0.14", "O -2.03 -1.17 -2.46 0.14"]}, "spin_on_all_atoms_by_element": {"HSE06": {"H": 0.32, "La": 1.71, "O": 0.97}, "DD-PBE0": {"H": 0.32, "La": 1.71, "O": 0.97}, "r²SCAN": {"H": 0.31, "La": 1.76, "O": 0.94}, "PBEsol": {"H": 0.29, "La": 1.78, "O": 0.93}}, "isotopes": {"¹H": {"I": "1/2", "γ/2π_MHz/T": 42.577, "natural_abundance_percent": 99.9885, "tests_on_radicals": {"with s-like spin": {"all_electron_a_in_HSE06_MHz": 1440, "VASP's_error_percent": {"HSE06": 0, "r²SCAN": 1, "PBEsol": 0}}}}, "¹³⁹La": {"I": "7/2", "γ/2π_MHz/T": 6.061, "Q_barn": 0.2, "natural_abundance_percent": 99.91, "tests_on_radicals": {"with pure d spin": "none", "with s-like spin": {"all_electron_a_in_HSE06_MHz": 2920, "VASP's_error_percent": {"HSE06": -8, "r²SCAN": -11, "PBEsol": -17}}, "VASP's_error_in_b_in_HSE06_percent": -2}}, "¹⁷O": {"I": "5/2", "γ/2π_MHz/T": -5.774, "Q_barn": -0.0256, "natural_abundance_percent": 0.038, "tests_on_radicals": {"with s-like spin": {"all_electron_a_in_HSE06_MHz": -275, "VASP's_error_percent": {"HSE06": 3, "r²SCAN": 15, "PBEsol": 6}}, "with pure p spin": {"all_electron_a_in_HSE06_MHz": -58.8, "VASP's_error_percent": {"HSE06": 5, "r²SCAN": 69, "PBEsol": 19}}, "VASP's_error_in_b_in_HSE06_percent": 2}}}, "about_the_shells": "No symmetry was imposed on the runs. The approximate point group has those of the crystal's operations that keep the nearby atoms within 0.07 Å (0.2 Å in a flexible network, if its bonds match), and the main spins and their couplings within 15%, in HSE06 or on a mesh if one was run. Spins and tensors are averaged over it, since the supercell and its k-point often have less symmetry than the defect. Where they split like nuclei by more than that, the group found is too low. A shell is the nuclei of one element that lie about as far from the defect's middle and whose principal values match within about 5% of the largest, by symmetry or by chance. Its values are their mean, and its place, neighbours and axis are those of one of them. Only the defect's own atoms, those with the most spin and the most strongly coupled are given, and none that lies nearly as close to the defect's image in the next cell. The values are for one frozen structure, whose spin can be gathered on fewer atoms than ESR finds. A real centre that hops or tunnels between like distortions shows their average, and one on another of the host's sites may differ.", "approximate_point_group": "C3v", "shells": [{"nucleus": "¹H", "count": 1, "role": "the defect's own", "place_Å": "0.00 0.00 0.60", "from_the_nearest_atom_with_the_most_spin_Å": 3.63, "neighbours": "4 La at 2.33 to 2.44 Å", "spin_on_each_atom": {"HSE06": 0.32, "DD-PBE0": 0.319, "r²SCAN": 0.306, "PBEsol": 0.291}, "spin_in_its_sphere_in_HSE06": {"s": -0.005, "p": 0.002}, "isotropic_a_MHz": {"HSE06": -6.15, "DD-PBE0": -6.11, "r²SCAN": -4.56, "PBEsol": -6.48}, "axial_b_MHz": {"HSE06": 1.87, "DD-PBE0": 1.85, "r²SCAN": 1.81, "PBEsol": 1.71}, "principal_values_in_HSE06_MHz": [-8.02, -8.02, -2.42], "axis_of_b_in_HSE06": "0.00 0.00 1.00"}, {"nucleus": "¹³⁹La", "count": 1, "role": "the one with the most spin in HSE06", "place_Å": "0.00 0.00 -3.03", "neighbours": "6 O at 2.41 to 2.78 Å", "spin_on_each_atom": {"HSE06": 0.437, "DD-PBE0": 0.436, "r²SCAN": 0.434, "PBEsol": 0.424}, "spin_in_its_sphere_in_HSE06": {"s": 0.01, "p": 0.017, "d": 0.168, "f": 0.016}, "isotropic_a_MHz": {"HSE06": 170, "DD-PBE0": 169, "r²SCAN": 178, "PBEsol": 178}, "axial_b_MHz": {"HSE06": 4.33, "DD-PBE0": 4.51, "r²SCAN": 4.23, "PBEsol": 4.77}, "principal_values_in_HSE06_MHz": [178, 165, 165], "axis_of_b_in_HSE06": "0.00 0.00 1.00"}, {"nucleus": "¹³⁹La", "count": 3, "place_Å": "1.95 -1.13 0.00", "from_the_nearest_atom_with_the_most_spin_Å": 3.78, "neighbours": "1 H at 2.33 Å and 6 O at 2.37 to 2.90 Å", "spin_on_each_atom": {"HSE06": 0.316, "DD-PBE0": 0.315, "r²SCAN": 0.32, "PBEsol": 0.302}, "spin_in_its_sphere_in_HSE06": {"s": 0.006, "p": 0.017, "d": 0.123, "f": 0.023}, "isotropic_a_MHz": {"HSE06": 70.2, "DD-PBE0": 69.6, "r²SCAN": 81.7, "PBEsol": 73.1}, "axial_b_MHz": {"HSE06": 5.75, "DD-PBE0": 5.87, "r²SCAN": 5.69, "PBEsol": 5.93}, "principal_values_in_HSE06_MHz": [81.7, 67.9, 60.9], "axis_of_b_in_HSE06": "0.71 -0.41 0.58"}, {"nucleus": "¹³⁹La", "count": 1, "place_Å": "0.00 0.01 3.04", "from_the_nearest_atom_with_the_most_spin_Å": 6.07, "neighbours": "7 O at 2.35 to 2.86 Å and 1 H at 2.44 Å", "spin_on_each_atom": {"HSE06": 0.017, "DD-PBE0": 0.017, "r²SCAN": 0.018, "PBEsol": 0.021}, "spin_in_its_sphere_in_HSE06": {"s": 0.001, "p": 0.002, "d": 0.009, "f": 0.003}, "isotropic_a_MHz": {"HSE06": 13.8, "DD-PBE0": 13.6, "r²SCAN": 13.4, "PBEsol": 11.5}, "axial_b_MHz": {"HSE06": 2.0, "DD-PBE0": 2.02, "r²SCAN": 1.95, "PBEsol": 1.89}, "principal_values_in_HSE06_MHz": [17.8, 11.8, 11.8], "axis_of_b_in_HSE06": "0.00 0.00 1.00"}, {"nucleus": "¹⁷O", "count": 3, "place_Å": "2.03 -1.17 -2.46", "from_the_nearest_atom_with_the_most_spin_Å": 2.41, "neighbours": "4 La at 2.31 to 2.46 Å", "spin_on_each_atom": {"HSE06": 0.141, "DD-PBE0": 0.141, "r²SCAN": 0.133, "PBEsol": 0.125}, "spin_in_its_sphere_in_HSE06": {"s": 0.001, "p": 0.023}, "isotropic_a_MHz": {"HSE06": -1.13, "DD-PBE0": -1.08, "r²SCAN": -2.41, "PBEsol": -0.01}, "core's_part_of_a_in_HSE06_MHz": 1.45, "axial_b_MHz": {"HSE06": 1.2, "DD-PBE0": 1.2, "r²SCAN": 1.25, "PBEsol": 0.91}, "principal_values_in_HSE06_MHz": [-3.23, -1.42, 1.28], "axis_of_b_in_HSE06": "0.51 -0.29 0.81", "quadrupole_coupling_eQVzz/h_MHz": {"HSE06": 1.16, "DD-PBE0": 1.17, "r²SCAN": 1.08, "PBEsol": 1.06}, "η_in_HSE06": 0.91}, {"nucleus": "¹⁷O", "count": 3, "place_Å": "0.00 4.60 1.58", "from_the_nearest_atom_with_the_most_spin_Å": 6.52, "neighbours": "6 La at 2.68 to 2.83 Å", "spin_on_each_atom": {"HSE06": 0.01, "DD-PBE0": 0.01, "r²SCAN": 0.01, "PBEsol": 0.011}, "spin_in_its_sphere_in_HSE06": {"s": 0.001, "p": 0.004}, "isotropic_a_MHz": {"HSE06": -2.02, "DD-PBE0": -2.01, "r²SCAN": -2.2, "PBEsol": -2.05}, "core's_part_of_a_in_HSE06_MHz": 0.2, "axial_b_MHz": {"HSE06": -0.32, "DD-PBE0": -0.32, "r²SCAN": -0.36, "PBEsol": -0.33}, "principal_values_in_HSE06_MHz": [-2.65, -1.74, -1.65], "axis_of_b_in_HSE06": "0.00 0.84 0.54", "quadrupole_coupling_eQVzz/h_MHz": {"HSE06": 0.62, "DD-PBE0": 0.61, "r²SCAN": 0.52, "PBEsol": 0.52}, "η_in_HSE06": 0.31}, {"nucleus": "¹⁷O", "count": 6, "place_Å": "2.02 -3.42 -0.60", "from_the_nearest_atom_with_the_most_spin_Å": 4.65, "neighbours": "4 La at 2.33 to 2.43 Å", "spin_on_each_atom": {"HSE06": 0.044, "DD-PBE0": 0.044, "r²SCAN": 0.041, "PBEsol": 0.039}, "spin_in_its_sphere_in_HSE06": {"p": 0.006}, "isotropic_a_MHz": {"HSE06": -0.58, "DD-PBE0": -0.58, "r²SCAN": -0.97, "PBEsol": -0.34}, "core's_part_of_a_in_HSE06_MHz": 0.34, "axial_b_MHz": {"HSE06": -0.59, "DD-PBE0": -0.59, "r²SCAN": -0.63, "PBEsol": -0.46}, "principal_values_in_HSE06_MHz": [-1.76, 0.17, -0.15], "axis_of_b_in_HSE06": "0.80 -0.26 0.55", "quadrupole_coupling_eQVzz/h_MHz": {"HSE06": 0.59, "DD-PBE0": 0.6, "r²SCAN": 0.59, "PBEsol": 0.57}, "η_in_HSE06": 0.6}, {"nucleus": "¹⁷O", "count": 3, "place_Å": "0.00 -4.58 -2.40", "from_the_nearest_atom_with_the_most_spin_Å": 4.62, "neighbours": "4 La at 2.34 to 2.44 Å", "spin_on_each_atom": {"HSE06": 0.03, "DD-PBE0": 0.03, "r²SCAN": 0.029, "PBEsol": 0.03}, "spin_in_its_sphere_in_HSE06": {"p": 0.008}, "isotropic_a_MHz": {"HSE06": -0.56, "DD-PBE0": -0.55, "r²SCAN": -0.83, "PBEsol": -0.26}, "core's_part_of_a_in_HSE06_MHz": 0.46, "axial_b_MHz": {"HSE06": -0.59, "DD-PBE0": -0.59, "r²SCAN": -0.66, "PBEsol": -0.53}, "principal_values_in_HSE06_MHz": [-1.74, 0.11, -0.07], "axis_of_b_in_HSE06": "0.00 0.99 0.17", "quadrupole_coupling_eQVzz/h_MHz": {"HSE06": -0.63, "DD-PBE0": -0.63, "r²SCAN": -0.59, "PBEsol": -0.65}, "η_in_HSE06": 0.79}], "agreement_between_methods": {"about": "Each is against HSE06. The overlap is 1 − Σ|s − s′|/Σ(|s| + |s′|) over all atoms, and is 1 where their spins are the same. The counts and the mean are over the shells above that have a principal value of 5 MHz or more in HSE06, and the mean is of the changes' sizes, in the principal value whose axis lies nearest to that of HSE06's largest. DD-PBE0 has nearly HSE06's share of exact exchange in this host, so their agreement is little test.", "DD-PBE0": {"overlap_of_the_atoms'_spins": 1.0, "shells_with_the_same_sign_of_a": "4 of 4", "same_strongest_shell": true, "mean_change_in_the_largest_principal_value_percent": 1}, "r²SCAN": {"overlap_of_the_atoms'_spins": 0.98, "shells_with_the_same_sign_of_a": "4 of 4", "same_strongest_shell": true, "mean_change_in_the_largest_principal_value_percent": 11}, "PBEsol": {"overlap_of_the_atoms'_spins": 0.94, "shells_with_the_same_sign_of_a": "4 of 4", "same_strongest_shell": true, "mean_change_in_the_largest_principal_value_percent": 6}}, "host_crystal": {"space_group": "P-3m1", "primitive_cell_Å": ["3.9352 0.0000 0.0000", "-1.9676 3.4080 0.0000", "0.0000 0.0000 6.1270"], "supercell_matrix": [[2, 4, 0], [2, -2, 0], [-1, -2, -2]], "nearest_image_Å": 13.6}, "run_times": ["a rough start in PBEsol or PBEsol+U, an HSE06 relaxation, and the couplings in HSE06 and then in the three other methods, in VASP (120 atoms): 7,655 s on 16 vCPUs (AMD EPYC).", "a rough start in PBEsol or PBEsol+U and an HSE06 relaxation of the other state, in VASP (120 atoms): 9,151 s on 16 vCPUs (AMD EPYC)."]}